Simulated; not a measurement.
{"material": "amorphous SiO₂/largely crystalline HfO₂ with an oxide layer of 75% Ta and 25% Be", "family": "dipole layers between amorphous silica and largely crystalline hafnia", "design": {"dopant": "Ta", "codopant": "Be", "share": 25}, "added_cations_1e14_per_cm2": {"Be": 1.81, "Ta": 5.44}, "method": "Learned potentials made this structure. NEP89 quenched the two films, and PET-MAD relaxed them, and then, with every mass set to 25 u, melted the middle of the stack at 5000 K, held it at 3200 K for 4.5 ps, cooled it to 1400 K in 9 ps and then to 100 K, and relaxed it. r²SCAN at 500 eV (PAW, Γ point, dipole correction) then relaxed it for up to 12 steps, towards 0.12 eV/Å. Atoms tagged 0 stayed where the potentials put them, and those tagged 2 moved as one body. The undoped stacks' and crystalline oxides' values were calculated beforehand in the DFT code, with the same PAW files. A threshold shift is the vacuum step of a blank, which is the same stack with a layer of HfO₂, less this stack's.", "check_against_measurements": "This method missed its check: for six elements, differences between mean shifts were 0.32 V off, where 0.25 was allowed and predicting no change gives 0.44. That supports a large change's direction, and not its size. The other quantities are unchecked. No measured shift was compared for Be.", "limits": "There is no silicon channel, gate metal or fixed charge, and the layer was put at the interface by hand. The potentials have no explicit long-range electrostatics. PET-MAD's energies favour large dipoles more than r²SCAN's do, so it probably exaggerates differences between layers. The slab's free faces can set its gap. The melt's height is fixed by an assumed volume for each oxide, which the added thickness mostly repeats.", "note": "This is one small glass. Its step scatters from glass to glass by 0.6 to 1.2 V, depending on the layer, so only the mean of many is a prediction. A state's shares are as the DFT code divides it among the atoms, and another division would give other shares.", "zero_of_the_shifts": "The blank only adds HfO₂ to HfO₂, which should shift nothing, yet its vacuum step lies 0.26 ± 0.05 V from that of the stack with no layer, for an unknown cause. So the zero of these shifts is unsure by about that much, and those from the blank were mostly more negative than the measured ones. This layer's mean shift is negative from the blank and positive from the stack with no layer, so the calculation doesn't show which way it moves a threshold.", "threshold_shift_of_all_cells_V": {"mean": -0.051, "standard_error": 0.069, "cells": 128, "mean_from_the_stack_with_no_layer": 0.214}, "r2SCAN": {"vacuum_step_hafnia_less_silica_eV": -1.724, "slab_gap_eV": 3.985, "highest_filled_state_shares": {"Si": 0.0, "O": 0.94, "Hf": 0.06, "Ta": 0.0, "Be": 0.0}, "lowest_empty_state_shares": {"Si": 0.0, "O": 0.36, "Hf": 0.38, "Ta": 0.26, "Be": 0.0}, "threshold_shift_V": 0.763, "largest_force_left_eV_per_angstrom": 0.082, "dopants": {"Be": {"effective_coordination_number": 3.26, "oxygen_bond_angstrom": 1.595, "share_of_its_oxygens_on_Si": 0.0, "share_of_its_oxygens_on_Hf": 0.71}, "Ta": {"effective_coordination_number": 4.7, "oxygen_bond_angstrom": 1.936, "share_of_its_oxygens_on_Si": 0.08, "share_of_its_oxygens_on_Hf": 0.8}}, "Si_O_Si_bridges": 45, "oxygens_on_one_Si": 6, "O_O_bonds": 0}, "structure_from_the_learned_potentials": {"cell_angstrom": [10.5, 10.5, 29.0], "elements": "Si O Si O O Si Si O Si O O O O Si O Si O O O O Si O Si O O Si Si Si O O O O Si O O Si O O O Si O O O Si O Si O O O O O O O Si Si O O O O O O O Si Si Si O Si O O Si O O Hf Hf Hf Hf Hf O O O Hf Hf O Hf Hf O O O O O O Hf O O O O O O Hf Hf O Hf O O O O O O Hf O O O Hf O Hf O Hf Hf O O O O O Hf O Hf O O O O O Hf Hf O Hf Hf O O O O O O O O O O O Ta O O Ta O O O O O Ta Be O O O Ta Ta O Be O O O Ta", "tags": "1111001010010000000001011110000101010010101000101011001100011111111100112221222221112211211212121111121211121212221211212212121212211221211121221111111111111111111111111", "positions_angstrom": [[7.068, 4.752, 8.995], [5.488, 2.296, 11.684], [1.087, 2.318, 11.008], [0.745, 9.308, 18.357], [0.617, 8.298, 5.686], [5.634, 7.336, 8.367], [4.854, 3.247, 10.569], [6.863, 6.361, 8.816], [9.15, 9.79, 11.06], [8.092, 10.269, 7.762], [0.619, 5.64, 5.822], [4.835, 7.983, 9.616], [3.835, 1.949, 5.196], [0.667, 4.243, 6.652], [4.625, 6.351, 7.541], [8.202, 0.136, 6.168], [4.425, 3.103, 7.437], [7.179, 9.641, 5.356], [0.771, 4.534, 8.25], [8.822, 2.155, 8.397], [4.677, 1.736, 8.276], [5.799, 3.946, 9.49], [8.435, 2.931, 7.03], [2.662, 9.623, 9.626], [9.098, 5.461, 12.146], [2.796, 4.984, 11.343], [5.264, 0.76, 12.171], [1.352, 7.004, 6.282], [7.817, 1.752, 6.045], [5.42, 7.312, 5.194], [9.778, 3.491, 6.33], [0.078, 9.648, 10.309], [3.579, 0.453, 5.839], [8.185, 2.814, 12.412], [2.006, 3.444, 6.219], [3.935, 9.035, 10.467], [9.753, 10.49, 5.688], [1.272, 7.04, 7.915], [3.293, 8.256, 11.751], [5.799, 8.831, 5.761], [4.958, 10.204, 10.951], [2.869, 7.014, 5.733], [2.149, 3.518, 11.181], [7.788, 0.97, 8.811], [6.238, 1.427, 8.6], [0.658, 9.84, 6.184], [8.175, 4.395, 10.096], [2.009, 0.063, 5.629], [10.367, 6.458, 10.097], [0.725, 9.852, 7.793], [8.082, 0.219, 10.211], [6.72, 0.5, 12.844], [3.978, 0.544, 7.417], [3.627, 3.347, 6.042], [9.748, 6.88, 11.549], [1.208, 1.376, 9.667], [5.976, 8.555, 7.354], [4.214, 4.76, 5.443], [7.401, 4.099, 7.553], [0.273, 7.308, 12.775], [8.775, 8.202, 11.338], [3.981, 2.161, 9.686], [8.902, 3.947, 11.465], [1.038, 5.945, 9.088], [8.151, 1.267, 13.019], [2.557, 5.684, 12.787], [1.199, 10.27, 9.315], [10.217, 3.166, 10.976], [4.566, 9.791, 5.278], [4.319, 6.324, 5.938], [9.24, 0.207, 12.397], [2.342, 5.845, 10.046], [6.752, 4.278, 22.274], [9.339, 2.525, 23.372], [4.089, 9.527, 23.365], [2.194, 4.701, 14.669], [9.341, 9.525, 23.37], [8.192, 0.778, 23.798], [5.343, 6.026, 21.789], [2.621, 6.027, 21.985], [1.505, 4.278, 22.276], [7.596, 5.905, 19.536], [3.784, 0.755, 15.961], [10.438, 0.568, 18.756], [9.338, 6.024, 23.372], [5.383, 4.281, 23.749], [9.287, 1.292, 17.124], [3.856, 1.213, 19.838], [0.132, 7.78, 23.738], [0.836, 2.366, 18.117], [9.454, 5.628, 19.475], [1.505, 7.778, 22.269], [6.2, 2.232, 15.303], [8.191, 4.278, 23.8], [3.987, 4.094, 20.109], [0.132, 4.273, 23.746], [7.144, 7.819, 20.163], [6.03, 4.321, 16.927], [10.323, 6.639, 14.666], [2.248, 1.024, 13.983], [1.429, 4.213, 16.527], [6.754, 7.773, 22.27], [1.921, 6.806, 14.893], [2.618, 2.53, 21.988], [1.39, 0.991, 20.126], [1.539, 4.505, 20.142], [3.129, 2.913, 14.458], [0.094, 2.52, 21.79], [2.391, 2.691, 19.46], [7.873, 6.024, 21.978], [1.693, 9.523, 13.956], [5.339, 2.536, 21.789], [6.755, 0.778, 22.27], [2.618, 9.528, 21.977], [4.459, 2.752, 16.032], [5.381, 0.779, 23.737], [5.514, 2.548, 19.487], [4.384, 9.793, 19.974], [8.192, 7.771, 23.798], [6.816, 4.111, 20.079], [7.868, 2.53, 21.984], [2.942, 7.782, 23.795], [6.258, 0.642, 20.212], [4.089, 2.529, 23.375], [7.576, 6.15, 17.474], [1.503, 0.778, 22.271], [8.927, 0.392, 19.906], [2.942, 0.776, 23.796], [8.752, 3.796, 16.447], [0.091, 9.529, 21.785], [5.383, 7.778, 23.741], [7.484, 9.678, 19.438], [4.556, 9.467, 16.275], [2.941, 4.281, 23.806], [4.09, 6.028, 23.374], [7.577, 7.982, 16.463], [5.341, 9.524, 21.782], [4.113, 8.51, 14.502], [6.586, 1.761, 17.882], [3.047, 6.057, 18.003], [0.098, 6.023, 21.791], [5.268, 6.063, 19.01], [0.132, 0.773, 23.744], [7.865, 9.525, 21.988], [3.009, 8.58, 17.177], [0.739, 1.856, 15.175], [4.349, 4.602, 11.3], [1.488, 7.692, 17.878], [6.684, 9.944, 15.993], [0.15, 4.74, 14.459], [4.91, 5.858, 17.141], [3.949, 4.941, 15.749], [8.495, 1.315, 14.598], [8.5, 7.39, 14.905], [4.023, 0.63, 13.166], [3.753, 7.861, 20.202], [7.485, 1.217, 16.245], [0.328, 5.715, 20.125], [5.568, 7.447, 16.366], [8.438, 9.082, 17.834], [5.449, 9.472, 18.361], [2.638, 8.015, 13.524], [0.012, 2.996, 16.419], [3.929, 2.86, 17.983], [7.58, 4.652, 16.838], [1.316, 1.431, 12.33], [0.181, 7.122, 16.711], [1.406, 6.94, 19.71], [3.447, 5.968, 19.918]]}, "structure_after_r2SCAN": {"cell_angstrom": [10.5, 10.5, 29.0], "elements": "Si O Si O O Si Si O Si O O O O Si O Si O O O O Si O Si O O Si Si Si O O O O Si O O Si O O O Si O O O Si O Si O O O O O O O Si Si O O O O O O O Si Si Si O Si O O Si O O Hf Hf Hf Hf Hf O O O Hf Hf O Hf Hf O O O O O O Hf O O O O O O Hf Hf O Hf O O O O O O Hf O O O Hf O Hf O Hf Hf O O O O O Hf O Hf O O O O O Hf Hf O Hf Hf O O O O O O O O O O O Ta O O Ta O O O O O Ta Be O O O Ta Ta O Be O O O Ta", "tags": "1111001010010000000001011110000101010010101000101011001100011111111100112221222221112211211212121111121211121212221211212212121212211221211121221111111111111111111111111", "positions_angstrom": [[7.036, 4.745, 8.99], [5.448, 2.24, 11.68], [1.036, 2.29, 10.931], [0.428, 9.01, 18.31], [0.617, 8.298, 5.686], [5.634, 7.336, 8.367], [4.831, 3.218, 10.579], [6.863, 6.361, 8.816], [9.131, 9.771, 11.049], [8.092, 10.269, 7.762], [0.619, 5.64, 5.822], [4.813, 7.948, 9.615], [3.835, 1.949, 5.196], [0.667, 4.243, 6.652], [4.625, 6.351, 7.541], [8.202, 0.136, 6.168], [4.425, 3.103, 7.437], [7.179, 9.641, 5.356], [0.771, 4.534, 8.25], [8.822, 2.155, 8.397], [4.677, 1.736, 8.276], [5.751, 3.977, 9.515], [8.435, 2.931, 7.03], [2.635, 9.599, 9.613], [9.032, 5.44, 12.112], [2.746, 4.945, 11.308], [5.208, 0.696, 12.148], [1.352, 7.004, 6.282], [7.817, 1.752, 6.045], [5.42, 7.312, 5.194], [9.778, 3.491, 6.33], [0.067, 9.642, 10.316], [3.579, 0.453, 5.839], [8.116, 2.773, 12.401], [2.006, 3.444, 6.219], [3.884, 8.98, 10.457], [9.753, 10.49, 5.688], [1.272, 7.04, 7.915], [3.205, 8.182, 11.711], [5.799, 8.831, 5.761], [4.907, 10.149, 10.928], [2.869, 7.014, 5.733], [2.055, 3.521, 11.066], [7.788, 0.97, 8.811], [6.238, 1.427, 8.6], [0.658, 9.84, 6.184], [8.135, 4.359, 10.087], [2.009, 0.063, 5.629], [10.36, 6.415, 10.078], [0.725, 9.852, 7.793], [8.077, 0.217, 10.208], [6.677, 0.411, 12.776], [3.978, 0.544, 7.417], [3.627, 3.347, 6.042], [9.693, 6.846, 11.494], [1.169, 1.37, 9.585], [5.976, 8.555, 7.354], [4.214, 4.76, 5.443], [7.401, 4.099, 7.553], [0.206, 7.251, 12.735], [8.739, 8.177, 11.285], [3.965, 2.147, 9.679], [8.846, 3.9, 11.456], [1.051, 5.937, 9.074], [8.08, 1.215, 12.985], [2.424, 5.616, 12.748], [1.181, 10.254, 9.305], [10.142, 3.096, 10.969], [4.566, 9.791, 5.278], [4.319, 6.324, 5.938], [9.206, 0.168, 12.402], [2.363, 5.85, 10.02], [6.381, 3.965, 22.133], [8.968, 2.211, 23.232], [3.718, 9.214, 23.224], [1.964, 4.544, 14.626], [8.97, 9.211, 23.229], [7.821, 0.465, 23.657], [4.972, 5.712, 21.649], [2.25, 5.714, 21.844], [1.134, 3.964, 22.136], [7.272, 5.603, 19.424], [3.518, 0.565, 15.843], [10.113, 0.284, 18.641], [8.967, 5.71, 23.231], [5.012, 3.967, 23.608], [9.007, 1.042, 17.023], [3.517, 0.891, 19.675], [-0.239, 7.466, 23.598], [0.569, 2.054, 17.967], [9.128, 5.34, 19.328], [1.134, 7.465, 22.128], [5.944, 1.987, 15.162], [7.82, 3.964, 23.66], [3.651, 3.801, 19.998], [-0.239, 3.96, 23.606], [6.838, 7.507, 20.039], [5.772, 4.031, 16.813], [10.112, 6.488, 14.587], [2.135, 0.859, 13.89], [1.169, 3.933, 16.424], [6.383, 7.459, 22.13], [1.7, 6.657, 14.861], [2.247, 2.216, 21.848], [1.045, 0.714, 20.004], [1.18, 4.197, 20.002], [2.921, 2.775, 14.365], [-0.277, 2.206, 21.65], [2.075, 2.39, 19.328], [7.502, 5.71, 21.838], [1.52, 9.394, 13.839], [4.968, 2.222, 21.648], [6.384, 0.464, 22.13], [2.247, 9.215, 21.836], [4.23, 2.56, 15.933], [5.01, 0.466, 23.597], [5.192, 2.254, 19.36], [4.066, 9.482, 19.792], [7.821, 7.457, 23.657], [6.482, 3.806, 19.954], [7.496, 2.216, 21.843], [2.571, 7.468, 23.655], [5.925, 0.343, 20.077], [3.718, 2.216, 23.234], [7.196, 5.904, 17.341], [1.132, 0.464, 22.13], [8.605, 0.144, 19.797], [2.571, 0.463, 23.656], [8.516, 3.593, 16.352], [-0.28, 9.215, 21.644], [5.012, 7.465, 23.601], [7.196, 9.387, 19.348], [4.284, 9.265, 16.18], [2.57, 3.968, 23.665], [3.719, 5.715, 23.234], [7.294, 7.777, 16.337], [4.97, 9.21, 21.641], [3.868, 8.318, 14.449], [6.295, 1.501, 17.757], [2.8, 5.86, 17.892], [-0.274, 5.71, 21.651], [4.98, 5.768, 18.932], [-0.239, 0.459, 23.604], [7.494, 9.212, 21.848], [2.76, 8.466, 17.203], [0.55, 1.632, 15.031], [4.288, 4.525, 11.363], [1.246, 7.447, 17.795], [6.43, 9.72, 15.85], [-0.057, 4.607, 14.337], [4.726, 5.636, 17.054], [3.703, 4.751, 15.707], [8.35, 1.26, 14.578], [8.284, 7.236, 14.811], [3.969, 0.546, 13.141], [3.436, 7.564, 20.091], [7.209, 0.988, 16.129], [0.005, 5.414, 19.976], [5.287, 7.25, 16.265], [8.159, 8.82, 17.738], [5.231, 9.191, 18.241], [2.411, 7.84, 13.415], [-0.249, 2.71, 16.285], [3.652, 2.588, 17.876], [7.309, 4.397, 16.708], [1.304, 1.368, 12.213], [-0.068, 6.871, 16.637], [1.092, 6.644, 19.604], [3.134, 5.675, 19.812]]}, "run_times": ["melt and quench of 2 cells with the learned potential PET-MAD, 64 runs (169 atoms): 2,091 to 5,476 s each on 4 vCPUs (AMD EPYC, Intel Xeon).", "r²SCAN relaxation, 128 runs (169 atoms): 141 to 1,250 s each on 16 vCPUs (AMD EPYC, Intel Xeon).", "HSE06 single point, 4 runs (169 atoms): 439 to 1,078 s each on 16 vCPUs (AMD EPYC, Intel Xeon)."]}